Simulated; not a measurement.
{"formula": "Pb2ScPaS6", "space_group": "R3", "property": "electric field gradients and quadrupole couplings", "method": {"name": "r²SCAN+rVV10", "program": "dft", "known_error": "In our tests on 74 crystals, 83 quadrupole couplings of various elements lay typically 10% from the measured ones, and within 25% four times in five, though small ones can be far off."}, "notes": ["The gradients are for atoms at rest. Vzz is the tensor's principal value of largest size. A coupling is the size of eQVzz/h, for the isotope's tabulated quadrupole moment Q (Stone, IAEA, INDC(NDS)-0833, 2021). A site's number counts its element's sites in the structure's order. The gradients are calculated with harder PAW data than usual, which can change the gradients at elements other than Pa by about a tenth.", "Spin–orbit coupling is left out, which can move the gradients at and beside Pb and Pa. In our tests it moved some heavy elements' by next to nothing, and Bi's in Bi₂Se₃ by over half.", "The remaining notes are on the crystal's structure and ground state.", "Few compounds of Pa have been made, so a missing competing phase is likelier than usual.", "Without spin–orbit coupling, the gap in r²SCAN+rVV10 of a compound of Pb, Bi or Po can be far wider than the real one, as it is in PbTe and Bi₂Te₃.", "With spin–orbit coupling a gap in r²SCAN+rVV10 is usually too narrow, so it needn't be nearer the real one than the gap without."], "structure": {"cell": {"a": 7.06, "c": 17.6}, "sites": [["Pb", "3a", 0, 0, 0], ["Pb", "3a", 0, 0, 0.4978], ["Sc", "3a", 0, 0, 0.2119], ["Pa", "3a", 0, 0, 0.7106], ["S", "9b", 0.0735, 0.3405, 0.2864], ["S", "9b", 0.079, 0.7311, 0.7887]], "relaxed_in": "r²SCAN+rVV10", "starting_structure": "a calculated one from the Alexandria database"}, "values": {"sites": {"Pb1": {"Vzz_1e21_V_per_m2": 3.05, "asymmetry": 0.0}, "Pb2": {"Vzz_1e21_V_per_m2": 3.03, "asymmetry": 0.0}, "Sc": {"Vzz_1e21_V_per_m2": 0.58, "asymmetry": 0.0, "isotope": "45Sc", "quadrupole_coupling_size_MHz": 3.09, "highest_NQR_line_MHz": 0.662}, "Pa": {"Vzz_1e21_V_per_m2": 5.86, "asymmetry": 0.0, "Vzz_axis": "along c"}, "S1": {"Vzz_1e21_V_per_m2": 2.97, "asymmetry": 0.56, "isotope": "33S", "quadrupole_coupling_size_MHz": 4.99, "highest_NQR_line_MHz": 2.62}, "S2": {"Vzz_1e21_V_per_m2": 3.03, "asymmetry": 0.43, "isotope": "33S", "quadrupole_coupling_size_MHz": 5.08, "highest_NQR_line_MHz": 2.62}}}, "ground_state": {"method": "r²SCAN+rVV10", "program": "dft", "energy_above_hull_meV_per_atom": 36, "magnetic_order": "none"}, "run_times": {"this_property": ["r²SCAN+rVV10 single point with electric field gradients (10 atoms, 162 k-points, 800 eV cutoff): 4.1 min on 4 vCPUs (Intel Xeon)."]}}